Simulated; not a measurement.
{"formula": "Cs2NpO2F4", "space_group": "C2/m", "property": "Mössbauer parameters", "of": {"nucleus": "237Np"}, "method": {"name": "r²SCAN", "program": "dft", "known_error": "In our tests its isomer shifts missed 6 measured ones by 6 mm/s on average, of a range of 92."}, "notes": ["The parameters are for atoms at rest. They are calculated with harder PAW data than usual. Velocities are for the γ ray of 59.54 keV. They are calculated without the U, on the structure and in the magnetic order that r²SCAN+U gave. The coupling is eQVzz, for the ground level's tabulated quadrupole moment Q of +3886 mb (Stone, IAEA, INDC(NDS)-0833, 2021).", "The isomer shift is against NpAl₂, from the density at the nucleus by a straight line that is fitted to the measured shifts of 6 sites. So few sites, of which only one is in a metal, make the known error itself unsure. The one of Np(VI) was missed by 16 mm/s when it was left out of the fit. We haven't compared this nucleus's calculated couplings with measured ones.", "Spin–orbit coupling is left out, which can move the gradients at and beside Np. In our tests it moved some heavy elements' by next to nothing, and Bi's in Bi₂Se₃ by over half.", "The gradients are those of the magnetic state, whose order, uneven filling of the orbitals or slight distortion can give a site a gradient or an asymmetry that the structure's symmetry forbids.", "The remaining notes are on the crystal's structure and ground state.", "The ground state's moments on neptunium are the spins alone, without the orbital moments that spin–orbit coupling brings. The real moments on neptunium, and their order, may be quite different, or they may vanish.", "With spin–orbit coupling a gap in r²SCAN+U is usually too narrow, so it needn't be nearer the real one than the gap without.", "r²SCAN+U can choose the wrong magnetic order, or give one to a crystal that really has none."], "caution": "The crystal's structure or ground state is in some doubt; see the notes after the results.", "structure": {"cell": {"a": 11.011, "b": 6.65, "c": 4.992, "beta": 91.56}, "sites": [["Cs", "4i", 0.337, 0, 0.6979], ["Np", "2a", 0, 0, 0], ["O", "4i", 0.1299, 0, 0.223], ["F", "8j", 0.0866, 0.2422, 0.7779]], "relaxed_in": "r²SCAN+U (U = 1 eV on Np)", "starting_structure": "a calculated one from the Alexandria database"}, "values": {"sites": {"Np": {"isomer_shift_mm_per_s": -53, "quadrupole_coupling_mm_per_s": null}}}, "ground_state": {"method": "r²SCAN+U", "program": "dft", "energy_above_hull_meV_per_atom": 0, "magnetic_order": "ferromagnetic", "kind_of_order_is_decided_in_this_method": false}, "notes_on_the_results": {"notes": ["At Np the calculation gives a quadrupole coupling eQVzz of +207.11 mm/s, from Vzz = +106 towards a neighbouring O and η = 0.35, with Vzz in 10²¹ V/m².", "No quadrupole coupling is given as a value, since the f shell may be partly filled, and this calculation can't be relied on for which of its orbitals are filled.", "No hyperfine field is given, since at Np it usually comes mostly from the 5f electrons' orbital moment, which needs spin–orbit coupling.", "The remaining notes are on the crystal's structure and ground state.", "The magnetic order is undecided, since the lowest states are too close to rank with confidence.", "The electrons with a U may settle in several states, and this is the lowest that a search found in this cell."]}, "run_times": {"this_property": ["r²SCAN single point (9 atoms, 48 k-points, spin-polarised): 31 s on 4 vCPUs (Intel Xeon).", "r²SCAN single point (9 atoms, 243 k-points, spin-polarised): 26 s on 16 vCPUs (Intel Xeon).", "r²SCAN single point with electric field gradients (9 atoms, 243 k-points, spin-polarised, 800 eV cutoff): 34 s on 16 vCPUs (AMD EPYC).", "Together these used 18 vCPU-minutes."]}}